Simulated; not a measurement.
{"formula": "V4FePt5", "space_group": "P4/mmm", "property": "relaxed structure and formation energy", "method": {"name": "r²SCAN", "program": "dft", "known_error": "On magnetic metals in our tests, it missed measured formation enthalpies by 0.08 eV per atom and volumes by 2% on average. Its competing phases and elements may have used any of our builds. Put on one zero, their energies agreed within 0.13 meV per atom in nine of ten, but about one magnetic run in fifty ended in another state."}, "notes": ["A learned potential took the relaxation's first steps, and DFT finished it. No distortion of lower symmetry was looked for, except any that an order of spins or orbitals brings, so the crystal may be unstable against one.", "The values with spin–orbit coupling rest on a further run, with no atom moved and the spins started along c. All the others leave it out.", "The hull is built from a list of measured and predicted phases of these elements, in the same method. Most of those were relaxed by a learned potential and then loosely by DFT, which in a few left the potential's cell as it was.", "In our tests the cohesive energies of 22 transition metals missed by 0.4 eV per atom on average, and a compound carries its elements' errors in proportion.", "The states at the Fermi level are averaged over about 0.1 eV.", "A label such as V1 counts that element's sites, in the structure's order.", "The formation energy is relative to bcc V, ferromagnetic bcc Fe and fcc Pt.", "Our list of phases has no other structure of this formula, so none was compared.", "r²SCAN puts the magnetic metals Cr, Fe and Co too low in energy beside many of their compounds, so one that has been made can seem unstable, most of all where that element is among its competing phases. In our tests, the formation energies of CoSb, Co₂P, Zr₂Co, HfCo₂, FeGe, FeSi and Cr₃Si lay about 0.1 to 0.2 eV per atom above measured ones, but those of Pt's alloys with Cr or Fe (CrPt₃, FePt, FePt₃ and Fe₃Pt) lay about as far below.", "r²SCAN can give a metal moments that are too large, or that the real one lacks, and can choose the wrong order."], "structure": {"cell": {"a": 2.695, "c": 19.246}, "sites": [["V", "2g", 0, 0, 0.198], ["V", "2g", 0, 0, 0.3993], ["Fe", "1a", 0, 0, 0], ["Pt", "1d", 0.5, 0.5, 0.5], ["Pt", "2h", 0.5, 0.5, 0.1005], ["Pt", "2h", 0.5, 0.5, 0.2988]], "relaxed_in": "r²SCAN", "before_relaxation": {"source": "a calculated one from the Alexandria database", "space_group": "P4/mmm", "cell": {"a": 2.717, "c": 19.296}, "sites": [["V", "2g", 0, 0, 0.1975], ["V", "2g", 0, 0, 0.3991], ["Fe", "1a", 0, 0, 0], ["Pt", "1d", 0.5, 0.5, 0.5], ["Pt", "2h", 0.5, 0.5, 0.0999], ["Pt", "2h", 0.5, 0.5, 0.2985]]}}, "values": {"formation_energy_eV_per_atom": -0.566, "energy_above_hull_meV_per_atom": 61, "cohesive_energy_eV_per_atom": 5.74, "band_gap_eV": 0.0, "states_at_fermi_level_per_eV_per_atom": 0.56, "unenhanced_sommerfeld_coefficient_mJ_per_K2_per_mol_of_atoms": 1.32, "density_g_per_cm3": 14.67, "volume_Å3_per_atom": 13.98, "magnetic_order": "antiferromagnetic", "kind_of_order_is_decided_in_this_method": true, "net_moment_μB_per_formula_unit": 0.0, "formation_energy_with_spin_orbit_eV_per_atom": -0.562, "band_gap_with_spin_orbit_eV": 0.0, "states_at_fermi_level_with_spin_orbit_per_eV_per_atom": 0.56, "dimensions_of_bonding": 3, "is_polar": false, "nearest_neighbours_Å": {"V–Pt": 2.67, "Fe–Fe": 2.69, "Pt–Pt": 2.69, "V–V": 2.69}, "neighbours": {"V1": "8 Pt (4 at 2.67 and 4 at 2.72 Å) and 4 V at 2.69 Å [cuboctahedron]", "V2": "4 V at 2.69 Å and 8 Pt at 2.72 Å [cuboctahedron]", "Fe": "4 Fe at 2.69 Å and 8 Pt at 2.72 Å [cuboctahedron]", "Pt1": "4 Pt at 2.69 Å and 8 V at 2.72 Å [cuboctahedron]", "Pt2": "4 V at 2.67 Å, 4 Pt at 2.69 Å and 4 Fe at 2.72 Å [cuboctahedron]", "Pt3": "4 Pt at 2.69 Å and 8 V at 2.72 Å [cuboctahedron]"}, "shortest_distances_of_other_pairs_Å": {"V–Fe": 3.81}, "lowest_mixture_of_other_formulas": [{"formula": "VPt", "space_group": "Pmma", "share_of_atoms": 0.6, "formation_energy_eV_per_atom": -0.678, "structure_is_from": "the Materials Project"}, {"formula": "VFePt2", "space_group": "Pmmn", "share_of_atoms": 0.4, "formation_energy_eV_per_atom": -0.55, "structure_is_by_analogy": true}], "energy_above_that_mixture_meV_per_atom": 61}, "run_times": {"relaxation_and_ground_state": ["The learned potential PET-OMat, first guess at the structure, which DFT may not use (10 atoms): 6 s on 4 vCPUs (Intel Xeon).", "r²SCAN single point, 8 runs (10 atoms): from 13 s (324 k-points, light settings) to 23 s (400 k-points, spin-polarised, light settings) on 4 vCPUs (AMD EPYC), summing to 2.4 min.", "r²SCAN single point, 13 runs (spin-polarised): from 10 s (10 atoms, 800 k-points, light settings) to 80 s (40 atoms, 200 k-points, light settings) on 16 vCPUs (AMD EPYC), summing to 8.5 min.", "r²SCAN relaxation, 5 runs (spin-polarised): from 16 s (10 atoms, 256 k-points, 5 steps) to 63 s (20 atoms, 168 k-points, 8 steps) on 16 vCPUs (AMD EPYC), summing to 3.3 min.", "r²SCAN single point with band energies (20 atoms, 324 k-points, bands at 124 k-points, spin-polarised): 57 s on 16 vCPUs (AMD EPYC).", "r²SCAN single point with density of states (20 atoms, 121 k-points, 968-point k-mesh for the density of states, spin-polarised): 35 s on 16 vCPUs (AMD EPYC).", "r²SCAN+SOC single point with density of states (20 atoms, 121 k-points, 968-point k-mesh for the density of states): 2.9 min on 16 vCPUs (AMD EPYC).", "Together these used 4.5 vCPU-hours."]}}